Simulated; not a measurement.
{"formula": "FeGe2", "space_group": "I4/mcm", "property": "relaxed structure and ground state", "method": {"name": "PBE0", "program": "dft", "in_general": "The crystal is relaxed with density functional theory in a plane-wave PAW code, using PBE0, a hybrid functional with a quarter of exact exchange, with spin. DFT starts from a learned potential's guess (PET-MAD or PET-OMat) where that lies near the starting structure, and from the starting structure too where the guess goes far. A few collinear magnetic orders are tried wherever a moment survives, and the relaxation keeps the starting symmetry unless such an order lowers it. All this is at 0 K, for perfectly ordered crystals, without zero-point energy, spin–orbit coupling, a Hubbard U or long-range dispersion forces. Here r²SCAN relaxes each crystal first and searches its magnetic orders. PBE0 then relaxes it again on a coarser k-mesh, and its energy is corrected to the usual mesh by the change that r²SCAN shows between the two. In HSE06, where we tested it, that leaves an error of about 2 meV per atom in an insulator, and up to 20 in a metal. Where both functionals give a crystal no moments and a gap of over 0.15 eV, and r²SCAN shows that the coarser mesh displaces its structure, that is corrected in the same way.", "caveats": ["In a magnetic alloy or element, PBE0 has several states of the d orbitals, and one of lower symmetry may lie below this one. In our tests in HSE06 one did in four of eight such metals, by 0.04 to 0.21 eV per atom. Opposed spins can themselves lower the symmetry and reach such a state, so the difference between the two orders may be off by as much."]}, "notes": ["In a magnetic alloy or element, PBE0 has several states of the d orbitals, and one of lower symmetry may lie below this one. In our tests in HSE06 one did in four of eight such metals, by 0.04 to 0.21 eV per atom. Opposed spins can themselves lower the symmetry and reach such a state, so the difference between the two orders may be off by as much.", "PBE0 began from r²SCAN's result, and ran on a coarser k-mesh. Its energy is corrected to the usual mesh by the change that r²SCAN shows between the two, which in a metal leaves it uncertain by 5 to 20 meV per atom."], "values": {"volume_Å3_per_atom": 14.76, "density_g_per_cm3": 7.54, "formation_energy_eV_per_atom": 0.093, "band_gap_eV": 0.0, "magnetic_order": "antiferromagnetic", "net_spin_moment_μB_per_formula_unit": 0.0, "largest_atomic_spin_moment_μB": 2.65}, "structure": {"cell": {"a": 5.982, "c": 4.949}, "sites": [["Fe", "4a", 0, 0, 0.25], ["Ge", "8h", 0.1541, 0.6541, 0]], "relaxed_in": "PBE0", "starting_structure": "a calculated one from the Materials Project", "before_relaxation": {"space_group": "I4/mcm", "cell": {"a": 5.919, "c": 4.903}, "sites": [["Fe", "4a", 0, 0, 0.25], ["Ge", "8h", 0.1549, 0.6549, 0]]}}, "notes_on_the_results": {"notes": ["Relaxed FeGe₂: space group I4/mcm, 6 atoms in the primitive cell, 14.76 Å³ per atom, 7.54 g/cm³", "Neighbours: Fe has 2 Fe at 2.47 Å and 8 Ge at 2.58 Å. Ge has 4 Fe at 2.58 Å and 7 Ge (1 at 2.61, 2 at 2.96 and 4 at 3.09 Å).", "Formation energy: 0.093 eV per atom, from ferromagnetic bcc Fe (space group Im-3m) and Ge (space group Fd-3m).", "Magnetism: antiferromagnetic, with no net moment. Spins are parallel out to 2.47 Å, and opposed in all of the Fe–Fe pairs at 4.23 Å and in all at 4.90 Å. The spins form alternating (100) layers, 3.0 Å apart. The moments within atomic spheres, whose radii are about 0.4 of each atom's shortest bond and so grow with it, are Fe ±2.65 μB. r²SCAN searched the magnetic orders from 16 collinear starts, and its best with opposed spins was then relaxed in PBE0, as were parallel spins. In PBE0 it lies 84 meV per Fe below them, give or take 60 on these k-meshes. In r²SCAN itself, the best order with opposed spins lies 68 meV per Fe below parallel spins.", "r²SCAN had relaxed the crystal to 14.32 Å³ per atom.", "Band gap (PBE0): none, so it is a metal."]}, "run_times": {"this_calculation": ["r²SCAN single point, 21 runs: from 4 s (6 atoms, 5×5×5 k-mesh, spin-polarised) to 19 s (24 atoms, 128 k-points, spin-polarised, light settings) on 4 vCPUs, summing to 3.6 min.", "r²SCAN single point, 5 runs (spin-polarised): from 7 s (12 atoms, 490 k-points) to 15 s (24 atoms, 108 k-points, light settings) on 16 vCPUs, summing to 56 s.", "r²SCAN relaxation, 2 runs (spin-polarised, 6 steps): 16 s (6 atoms, 8×8×8 k-mesh) and 19 s (24 atoms, 128 k-points) on 16 vCPUs (AMD EPYC).", "r²SCAN relaxation, 2 runs (12 atoms, 250 k-points, spin-polarised): 14 s (5 steps) and 27 s (8 steps) on 4 vCPUs (AMD EPYC).", "PBE0 single point, 6 runs (spin-polarised): from 2.9 min (6 atoms, 6×6×6 k-mesh) to 13 min (12 atoms, 108 k-points) on 16 vCPUs, summing to 34 min.", "PBE0 relaxation, 2 runs (spin-polarised): 12 min (6 atoms, 6×6×6 k-mesh, 4 steps) and 17 min (12 atoms, 108 k-points, 5 steps) on 16 vCPUs (Intel Xeon).", "Together these used 18 vCPU-hours."]}}